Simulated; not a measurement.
{"formula": "V5Ru3", "space_group": "Cmmm", "property": "electric field gradients and quadrupole couplings", "method": {"name": "r²SCAN", "program": "dft", "known_error": "In our tests on 74 crystals, none a known magnet or with a U, 83 quadrupole couplings lay typically 10% from the measured ones, but small ones can be far off, and in four salts with nearly degenerate d orbitals Fe's Mössbauer splittings were mostly 1.6 to 3 times too large."}, "notes": ["The gradients are for atoms at rest. Vzz is the tensor's principal value of largest size. A coupling is the size of eQVzz/h, for the isotope's tabulated quadrupole moment Q (Stone, IAEA, INDC(NDS)-0833, 2021). A site's number counts its element's sites in the structure's order.", "The gradients are those of the magnetic state, whose order, uneven filling of the orbitals or slight distortion can give a site a gradient or an asymmetry that the structure's symmetry forbids. Where it makes a site's atoms differ, the largest is given. An NQR line leaves out the hyperfine field of that order, which would split it."], "caution": "Some of these results are doubtful; see the notes after them.", "structure": {"cell": {"a": 5.956, "b": 8.433, "c": 4.216}, "sites": [["V", "2a", 0, 0, 0], ["V", "4e", 0.25, 0.25, 0], ["V", "4h", 0.2441, 0, 0.5], ["Ru", "2b", 0.5, 0, 0], ["Ru", "4j", 0, 0.2518, 0.5]], "relaxed_in": "r²SCAN", "starting_structure": "a calculated one from the Alexandria database"}, "values": {"sites": {"V1": {"Vzz_1e21_V_per_m2": 0.43, "asymmetry": 0.8, "Vzz_axis": "along b", "isotope": "51V", "quadrupole_coupling_size_MHz": 0.543, "highest_NQR_line_MHz": 0.108}, "V2": {"Vzz_1e21_V_per_m2": -0.47, "asymmetry": 0.3, "Vzz_axis": "at 22° to its shortest bond (to Ru)", "isotope": "51V", "quadrupole_coupling_size_MHz": 0.587, "highest_NQR_line_MHz": 0.125}, "V3": {"Vzz_1e21_V_per_m2": 0.42, "asymmetry": 0.5, "Vzz_axis": "along b", "isotope": "51V", "quadrupole_coupling_size_MHz": 0.523, "highest_NQR_line_MHz": 0.109}, "Ru1": {"Vzz_1e21_V_per_m2": -5.45, "asymmetry": 0.05, "isotope": "101Ru", "quadrupole_coupling_size_MHz": 60.7, "highest_NQR_line_MHz": 18.2}, "Ru2": {"Vzz_1e21_V_per_m2": 3.49, "asymmetry": 0.05, "isotope": "101Ru", "quadrupole_coupling_size_MHz": 38.8, "highest_NQR_line_MHz": 11.6}}}, "ground_state": {"method": "r²SCAN", "program": "dft", "energy_above_hull_meV_per_atom": 0, "magnetic_order": "ferrimagnetic", "kind_of_order_is_decided_in_this_method": false}, "notes_on_the_results": {"notes": ["At V1, a coarser mesh of k-points changes the gradient by 5%.", "By Löwdin's projections, V1's d orbitals hold 4.05 electrons, and dxy + dx²−y² − (dxz + dyz)/2 − dz² is +0.04, with z along the axis of Vzz; V2's d orbitals hold 3.86 electrons, and dxy + dx²−y² − (dxz + dyz)/2 − dz² is −0.06, with z along the axis of Vzz; V3's d orbitals hold 3.86 electrons, and dxy + dx²−y² − (dxz + dyz)/2 − dz² is +0.11, with z along the axis of Vzz. These counts move charge from anions to cations, so they compare only between sites with like neighbours, and to about 0.03 electron. A positive imbalance makes Vzz more positive, but uneven p orbitals, which aren't counted, often outweigh it.", "At Ru1 and Ru2, a coarser mesh of k-points may change the gradient by up to a quarter, or by 0.04 × 10²¹ V/m² where it is small.", "Where the asymmetry is near 1, Vzz's sign and axis say little.", "The remaining notes are on the crystal's structure and ground state.", "The magnetic order is undecided, since the lowest states are too close to rank with confidence. DFT often gives a metal weak moments that the real one lacks, so this one's may not be real."]}, "run_times": {"this_property": ["r²SCAN single point with electric field gradients, 2 runs (8 atoms, spin-polarised): 57 s (1,728 k-points) and 90 s (3,920 k-points) on 16 vCPUs (AMD EPYC).", "r²SCAN single point (8 atoms, 900 k-points, spin-polarised): 39 s on 16 vCPUs (AMD EPYC).", "Together these used 50 vCPU-minutes."]}}